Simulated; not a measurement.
{"material": "amorphous Si₇₁B₂₄P₅ oxide", "nominal_atomic_percent": {"B": 8.26, "O": 65.58, "P": 1.72, "Si": 24.44}, "how_its_cells_were_made": "The learned potential PET-MAD-S 1.6 cooled 6 melts of about 100 atoms (starting temperature 4300 to 4500 K) at 120 K/ps, with its pressure corrected to DFT's, to 45% of their starting temperature, and then to 300 K in a few ps. VASP, in r²SCAN+rVV10 without spin, then relaxed each glass's atoms and volume at 0 K. Springs kept the hot anions from pairing. So fast a quench leaves more disorder than a real glass has, and the composition may really crystallise or unmix.", "cell": "Number 5 of 6. One cell's values scatter about the glass's.", "atoms_in_the_cell": {"B": 8, "O": 65, "P": 2, "Si": 24}, "structure": {"method": "A learned potential's quench, last relaxed in r²SCAN+rVV10 by our DFT code.", "cubic_cell_side_angstrom": 11.611, "positions_angstrom": {"B": [[5.37, 6.0, 3.13], [8.04, 2.22, 3.13], [0.96, 3.4, 10.02], [4.38, 11.51, 4.1], [10.43, 6.07, 3.88], [9.95, 3.53, 3.65], [6.95, 5.15, 7.01], [9.97, 1.19, 4.03]], "O": [[10.82, 0.92, 9.37], [4.73, 8.36, 6.01], [8.42, 7.53, 9.93], [4.76, 0.34, 2.87], [8.66, 3.45, 3.15], [4.61, 5.74, 2.01], [3.19, 0.76, 0.46], [1.78, 10.71, 1.89], [4.89, 10.55, 7.47], [2.52, 10.09, 6.75], [4.75, 6.33, 4.3], [3.85, 9.11, 2.23], [8.33, 5.12, 7.34], [7.07, 10.87, 2.21], [4.26, 3.44, 8.93], [11.48, 6.85, 4.27], [10.77, 4.9, 7.04], [6.84, 1.97, 2.53], [4.54, 2.64, 11.43], [3.22, 0.96, 6.7], [10.8, 5.9, 9.45], [0.62, 0.13, 6.3], [7.49, 8.26, 2.34], [5.15, 0.22, 5.18], [0.93, 11.33, 11.06], [8.5, 6.09, 1.13], [3.18, 9.89, 11.41], [8.98, 10.06, 9.33], [11.57, 10.12, 8.84], [6.42, 6.26, 6.42], [11.4, 3.07, 10.64], [3.88, 5.06, 11.07], [7.08, 3.79, 0.43], [6.72, 2.72, 9.5], [4.54, 0.6, 9.9], [9.67, 3.22, 8.5], [10.52, 0.01, 4.43], [11.5, 9.33, 5.29], [9.91, 10.55, 6.85], [1.79, 7.57, 5.88], [5.76, 9.27, 0.52], [1.73, 0.34, 8.66], [9.24, 6.7, 3.57], [10.21, 8.08, 8.06], [3.28, 8.15, 8.08], [8.22, 4.84, 10.28], [8.65, 1.13, 3.7], [1.35, 6.29, 8.03], [0.89, 3.93, 8.76], [8.31, 9.62, 0.26], [9.2, 3.15, 6.01], [10.67, 2.36, 3.86], [6.73, 5.92, 3.1], [5.73, 0.65, 0.52], [2.15, 3.17, 10.61], [10.47, 8.35, 10.7], [10.6, 4.72, 3.82], [3.89, 7.46, 0.16], [8.93, 2.23, 10.75], [1.65, 8.67, 3.53], [6.18, 4.09, 7.31], [6.19, 6.25, 11.55], [3.74, 6.03, 6.7], [5.64, 1.57, 7.41], [3.24, 10.74, 4.18]], "P": [[4.5, 1.09, 11.27], [9.46, 4.02, 7.15]], "Si": [[3.91, 9.3, 7.09], [2.22, 11.06, 0.37], [8.93, 8.99, 10.57], [4.95, 6.73, 5.86], [0.46, 11.49, 9.52], [5.66, 2.91, 8.29], [4.19, 8.95, 0.66], [3.69, 3.61, 10.44], [11.04, 10.81, 5.7], [10.13, 9.72, 8.22], [10.22, 2.34, 9.79], [2.52, 6.99, 7.19], [7.13, 9.49, 1.36], [7.71, 3.29, 10.61], [6.15, 0.58, 2.1], [2.61, 9.82, 2.99], [0.16, 5.28, 8.3], [4.65, 6.08, 0.42], [7.52, 5.36, 0.08], [8.01, 6.74, 2.55], [0.77, 8.09, 4.75], [10.02, 7.29, 9.5], [2.0, 11.59, 7.09], [4.75, 0.42, 6.75]]}}, "density": {"method": "The volume that VASP's r²SCAN+rVV10 gave after the learned potential's quench.", "known_error": "It was 4% from the measured density (root mean square) in 45 oxide glasses and dense films.", "caution": "Some of these results are doubtful; see the notes after them.", "g_per_cm3": 1.98, "notes_on_the_results": {"caution": ["In this cell, 11% of the volume lies over 2.2 Å from any atom, where another cell of this glass has 5%. Such holes can put the density, the conductivity and the dielectric constants far under a dense film's."]}}, "thermal_conductivity": {"method": "Calculated by the harmonic theory of Allen and Feldman, in r²SCAN+rVV10 without spin, by our plane-wave PAW DFT code. That relaxed the cell's atoms again at its volume, to 0.003 eV/Å, and found its force constants by perturbation theory, at 500 eV and Γ. They were interpolated to 4×4×4 wavevectors, with the long-ranged forces of the Born charges. A mode's diffusivity sums its couplings to the others by the heat flux, and we gave that sum's delta function a Gaussian's standard deviation of 1.7 meV, which is four spacings of the lower half of the modes. The modes have Bose–Einstein statistics, and the structure is frozen at every temperature. Anharmonicity, the long free paths of sound waves, any electrons' heat and a film's interfaces are left out.", "known_error": "It usually reads low, and it failed its check on films. For about 55 bulk oxide glasses at room temperature, it gave a median 0.8 of the measured value, and 0.65 to 1.1 for eight in ten. About a quarter of those were measured as diffusivities, which we multiplied by our own heat capacities. For 19 oxide and nitride films the median was 0.8 too, but that range was 0.5 to 1.6, and it predicted the changes between one laboratory's films no better than assuming none. In–Zn and In–Ga–Zn oxides read 0.45 to 0.75, and no oxide of Hf or Zr could be checked. Other temperatures are nearly unchecked, and the cold values can be much lower still, as Si₃N₄'s was at 100 K.", "at_300_k_w_per_m_k": 0.738, "along_x_y_and_z_at_300_k_w_per_m_k": [0.81, 0.802, 0.601], "by_temperature_w_per_m_k": {"100 K": 0.375, "150 K": 0.512, "200 K": 0.61, "250 K": 0.682, "300 K": 0.738, "400 K": 0.816, "500 K": 0.867, "600 K": 0.902}}, "dielectric_response": {"method": "Perturbation theory in r²SCAN+rVV10 by our DFT code, on a shifted 2×2×2 mesh, with the ions' part from the harmonic modes at Γ. One soft mode can dominate that part in a cell.", "known_error": "These weren't themselves checked against measurements. In 356 oxide cells both constants were a median 2% above those of a method in VASP, whose static constant erred by about 25% against measured oxides. That one was 1.6 to 1.8 times too high for five of nine films with much La or Zr, and only 0.4 to 0.6 of the four highest measured constants, those of Nb₂O₅, SrTa₂O₆, LaLuO₃ and a bismuth borate.", "electronic_dielectric_constant": 2.03, "static_dielectric_constant": 3.4, "mean_born_charges_e": {"B": 2.25, "O": -1.53, "P": 3.3, "Si": 3.13}}, "run_times": ["r²SCAN+rVV10 relaxation, perturbation theory with a field and Allen–Feldman sums in our DFT code (99 atoms): 453 s on 16 vCPUs (AMD EPYC)."]}